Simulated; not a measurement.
{"formula": "Cr5Al8", "space_group": "R3m", "property": "plasma frequency and Fermi velocity", "method": {"name": "r²SCAN", "program": "The DFT code and BoltzTraP2 26.3.1", "known_error": "In our tests on 28 metals, its plasma frequencies missed the measured ones by 13% in the median and were mostly too high, most of all in the magnets Fe and FeSn, at 1.7 and 2.6 times the measured."}, "notes": ["BoltzTraP2 interpolated the bands from 172 irreducible k-points. The sums over the Fermi surface are at 300 K, without spin–orbit coupling. The plasma frequency is Drude's, unscreened. All electrons are taken to have one mean free path λ, which isn't calculated. Correlations that make electrons heavier are left out.", "These are the figures of the magnetic order that is given, and can change much with that order.", "The remaining notes are on the crystal's structure and ground state.", "r²SCAN puts the magnetic metals Cr, Fe and Co too low in energy beside many of their compounds, so one that has been made can seem unstable, most of all where that element is among its competing phases.", "r²SCAN can give a metal moments that are too large, or that the real one lacks, and can choose the wrong order.", "r²SCAN's large moments on Cr made several metals' volumes over 5% too large in our tests."], "values": {"plasma_frequency_eV": 1.46, "rms_fermi_velocity_1e5_m_per_s": 2.17, "resistivity_times_mean_free_path_1e-16_ohm_m2": 57.3, "lowest_plasma_frequency_eV": 1.44, "highest_plasma_frequency_eV": 1.47, "resistivity_times_mean_free_path_along_best_axis_1e-16_ohm_m2": 55.8, "resistivity_times_mean_free_path_along_worst_axis_1e-16_ohm_m2": 58.2, "spin_polarisation_of_current_percent": -54}, "structure": {"cell": {"a": 13, "c": 7.945}, "sites": [["Cr", "3a", 0, 0, 0], ["Cr", "9b", 0.074, 0.926, 0.7441], ["Cr", "9b", 0.1172, 0.8828, 0.0646], ["Cr", "9b", 0.2186, 0.7814, 0.5845], ["Al", "3a", 0, 0, 0.4977], ["Al", "9b", 0.1169, 0.8831, 0.4292], ["Al", "9b", 0.2157, 0.7843, 0.244], ["Al", "9b", 0.2527, 0.7473, 0.9033], ["Al", "18c", 0.0074, 0.3786, 0.4702]], "relaxed_in": "r²SCAN", "starting_structure": "a measured one from the Crystallography Open Database"}, "ground_state": {"method": "r²SCAN", "program": "dft", "energy_above_hull_meV_per_atom": 165, "magnetic_order": "ferrimagnetic"}, "notes_on_the_results": {"notes": ["The plasma frequency is 1.47 eV in the ab plane and 1.44 along c, with a root mean square of 1.46.", "The resistivity times λ is 58.2 × 10⁻¹⁶ Ω m² in the ab plane and 55.8 along c, with a harmonic mean of 57.3.", "The mean plasma frequency is 0.70 eV for the majority spin and 1.28 eV for the minority spin, which add in squares. In these sums the two spins have 0.10 and 0.16 states per eV and atom, with root-mean-square velocities of 1.70 and 2.42 × 10⁵ m/s. With one relaxation time, the current's spin polarisation is 54%, in favour of the minority spin."]}, "run_times": {"this_property": ["r²SCAN single point with band energies, 5 runs (26 atoms, 256 k-points, spin-polarised): from 2.0 min (bands at 172 k-points) to 4.3 min (bands at 320 k-points) on 16 vCPUs, summing to 14 min.", "BoltzTraP2, band interpolation and Boltzmann transport, 3 runs (26 atoms, 20 bands): from 6 s (32 irreducible k-points) to 7 s (172 irreducible k-points) on 4 vCPUs (AMD EPYC), summing to 19 s.", "Together these used 3.9 vCPU-hours."]}}